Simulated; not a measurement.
{"formula": "ZnSc2Se4", "space_group": "Fd-3m", "property": "infrared spectrum", "method": {"name": "r²SCAN, from the harmonic vibrations at Γ and the Born charges", "program": "dft", "known_error": "In our tests of r²SCAN on 200 measured infrared and Raman lines of 41 crystals, half of the frequencies were within 1.6% and nine in ten within 7%, soft ones worst, but no intensity was compared with a measurement."}, "notes": ["By symmetry, the optical modes are A1g + Eg + 3T2g, seen in Raman spectra alone; 4T1u, seen in infrared spectra alone; and 2A2u + 2Eu + T1g + 2T2u, seen in neither.", "Only a few kinds of bond are examined in naming a mode's motion, so it may also stretch others.", "The lines are at their harmonic, transverse frequencies. Stability away from Γ wasn't calculated. Intensities are areas, averaged over directions and for a mole of the formula as it's written. A relative one has the largest as 100, and is null where symmetry forbids the line. Only the main shares of the kinetic energy are given."], "structure": {"origin_choice": 2, "cell": {"a": 10.999}, "sites": [["Zn", "8a", 0.125, 0.125, 0.125], ["Sc", "16d", 0.5, 0.5, 0.5], ["Se", "32e", 0.2545, 0.2545, 0.2545]], "relaxed_in": "r²SCAN", "starting_structure": "a calculated one from the Materials Project"}, "values": {"infrared_active_lines": 4, "strongest_line_cm-1": 196, "its_intensity_km_per_mol": 2718, "total_intensity_km_per_mol": 3159, "highest_polar_longitudinal_frequency_cm-1": 308, "lines": [{"frequency_cm-1": 75, "symmetry": "T2u", "relative_intensity": null, "raman_active": false, "kinetic_energy": "Se 70%, Sc 30%"}, {"frequency_cm-1": 82, "symmetry": "T1u", "relative_intensity": 2, "raman_active": false, "kinetic_energy": "Se 52%, Zn 35%"}, {"frequency_cm-1": 110, "symmetry": "T2g", "relative_intensity": null, "raman_active": true, "kinetic_energy": "Zn 64%, Se 36%"}, {"frequency_cm-1": 111, "symmetry": "Eu", "relative_intensity": null, "raman_active": false, "kinetic_energy": "Se 63%, Sc 37%"}, {"frequency_cm-1": 124, "symmetry": "T1g", "relative_intensity": null, "raman_active": false, "kinetic_energy": "Se 100%"}, {"frequency_cm-1": 127, "symmetry": "Eg", "relative_intensity": null, "raman_active": true, "kinetic_energy": "Se 100%"}, {"frequency_cm-1": 162, "symmetry": "T2g", "relative_intensity": null, "raman_active": true, "kinetic_energy": "Se 91%"}, {"frequency_cm-1": 181, "symmetry": "T1u", "relative_intensity": 0, "raman_active": false, "kinetic_energy": "Se 45%, Zn 40%", "motion": "stretches Zn–Se"}, {"frequency_cm-1": 190, "symmetry": "A2u", "relative_intensity": null, "raman_active": false, "kinetic_energy": "Se 89%"}, {"frequency_cm-1": 190, "symmetry": "T2u", "relative_intensity": null, "raman_active": false, "kinetic_energy": "Sc 70%, Se 30%"}, {"frequency_cm-1": 196, "symmetry": "T1u", "relative_intensity": 100, "raman_active": false, "kinetic_energy": "Sc 67%, Se 23%"}, {"frequency_cm-1": 201, "symmetry": "Eu", "relative_intensity": null, "raman_active": false, "kinetic_energy": "Sc 63%, Se 37%"}, {"frequency_cm-1": 202, "symmetry": "T2g", "relative_intensity": null, "raman_active": true, "kinetic_energy": "Se 73%, Zn 27%", "motion": "stretches Zn–Se"}, {"frequency_cm-1": 219, "symmetry": "A1g", "relative_intensity": null, "raman_active": true, "kinetic_energy": "Se 100%"}, {"frequency_cm-1": 286, "symmetry": "T1u", "relative_intensity": 14, "raman_active": false, "kinetic_energy": "Sc 86%"}, {"frequency_cm-1": 308, "symmetry": "A2u", "relative_intensity": null, "raman_active": false, "kinetic_energy": "Sc 89%"}]}, "ground_state": {"method": "r²SCAN", "program": "dft", "energy_above_hull_meV_per_atom": 14, "magnetic_order": "none"}, "notes_on_the_results": {"notes": ["The Born charges, as means over directions and each element's atoms, are 2.70 for Zn, 3.71 for Sc and −2.53 for Se. A line's dipole needn't follow from the mean Born charges, since their principal values run from 3.15 to 4.82 for Sc. A flat surface's strongest phonon polariton, at which the permittivity is −1, lies at 304 cm⁻¹, and most of its motion is that of lines of higher frequency than the one at 196 cm⁻¹.", "The remaining notes are on the crystal's structure and ground state.", "At its size, the gap in r²SCAN is typically 20 to 40% too narrow, by our tests, and can be under half the real one."]}, "run_times": {"this_property": ["r²SCAN DFPT Γ-point phonons, permittivity and Born charges with their ground state (14 atoms, 5×5×5 k-mesh, 7×7×7 k-mesh for the density and further k-points of its own for the field's response): 4.2 min on 4 vCPUs (Intel Xeon Platinum 8488C)."]}}